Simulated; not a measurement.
{"formula": "ScO", "space_group": "Pmmn", "property": "band gap", "method": {"name": "HSE06, without phonons or spin–orbit coupling", "program": "dft", "known_error": "In our tests HSE06 closed several narrow gaps, of up to 0.3 eV, and an optical one of 0.75 eV. A zero can also be false where the real crystal has a lower symmetry."}, "notes": ["The calculation keeps the crystal's symmetry, so it could miss a gap that needs orbitals or charges to order, or atoms to pair."], "values": {"band_gap_eV": 0.0}, "structure": {"origin_choice": 2, "cell": {"a": 3.446, "b": 10.207, "c": 4.911}, "sites": [["Sc", "2a", 0.25, 0.25, 0.1835], ["Sc", "4e", 0.25, 0.5732, 0.273], ["O", "2b", 0.25, 0.75, 0.0457], ["O", "4e", 0.25, 0.1079, 0.49]], "relaxed_in": "r²SCAN", "starting_structure": "a calculated one from the Alexandria database"}, "ground_state": {"method": "r²SCAN", "program": "dft", "energy_above_hull_meV_per_atom": 76, "band_gap_eV": 0.0, "magnetic_order": "none"}, "run_times": {"this_property": ["HSE06 single point with band energies (12 atoms, 96 k-points, bands at 9 k-points): 3.0 min on 16 vCPUs (Intel Xeon)."]}}